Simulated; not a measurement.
{"material": "Rh₂Sn on SiGe(001)", "family": "metallic compounds on silicon and germanium", "design": {"semiconductor": "SiGe", "face": "(001)", "contact": "Rh2Sn"}, "name": "Rh₂Sn on SiGe(001)", "semiconductor": "SiGe", "semiconductor_face": "(001)", "contact": "Rh2Sn", "contact_structure": "relaxed from COD 1522864", "contact_space_group": "Pnma", "spin": "none, so any magnetic order is left out", "terminating_element": null, "segregated_element": null, "method": "Periodic cells of alternating semiconductor and contact, each with two interfaces and its own orientation of the contact, which takes the strain. The learned potential PET-MAD chose each cell's endings and arrangement. Our DFT code then relaxed all but the semiconductor's middle in r²SCAN (PAW, 480 eV). A barrier joins r²SCAN's Fermi level to the bulk's HSE06 band edges through the electrostatic potential in that middle, with spin–orbit coupling in the valence edge. It and the interface energy are means of the cell's two interfaces. The interface energy is against the bulk semiconductor and the strained contact, whose strain energy is the learned potential's, at the chemical potentials given, which are in the middle of any range that is left free, and against the pure element for any added atoms. That with no reservoir has each cell at the potentials that favour it least, of those that the two crystals allow. A relaxation has settled once its forces are under 0.12 eV/Å and the next step promises under 0.03 eV, or once they are under 0.35 eV/Å and two steps have gained under 0.03 eV.", "check_against_measurements": {"summary": "This method failed its comparison with measurements on such contacts. Against published barriers of 12 compound contacts on Si and Ge, half of them sputtered nitrides and most with one reading, it was 0.30 eV off (root mean square). The difference between two contacts was 0.36 eV off, which is worse than the 0.26 eV of predicting none, and had the right sign in only 7 of 18 pairs that differ by 0.2 eV or more. Three of the nitrides, including the worst miss, had an amorphous layer at the interface, which the calculation lacks, but it fails without them too. SiGe and interface energies are unchecked. So these values are this method's, and aren't known to be a real contact's.", "properties": {}}, "notes": ["every interface is clean and at 0 K; the search lets the outer 3 to 4 Å of each crystal mix, which for a reactive metal can take up most or all of the contact, as that may be only 11 Å thick", "the search is short and can miss the lowest arrangement, and the barriers have no image lowering or band bending", "the k-mesh is shifted to leave out the zone's centre, so states at a band's very edge aren't sampled; a negative barrier means that the Fermi level lies in the band, and its size is rough", "VASP supplied the band edges' small steps from the k-mesh to the true extrema, and the spin–orbit shift", "SiGe is an ordered crystal, which stands for the alloy with equal parts"], "caution": "Some of these results are doubtful; see the notes after them.", "electron_barrier_eV": 0.76, "hole_barrier_eV": 0.27, "hse06_band_gap_eV": 1.03, "interface_energy_J_per_m2": -0.24, "interface_energy_with_no_reservoir_J_per_m2": -0.05, "values_are": "means over the cells", "cells_without_a_result": 0, "barrier_standard_error_eV": 0.07, "barrier_standard_error_is": "from the 0.14 eV by which such a contact's cells usually scatter", "chemical_potentials_against_the_elements_eV": {"Si": 0.01, "Ge": 0.01, "Rh": -0.31, "Sn": -0.63}, "cells": [{"contact_face": "(001)", "contact_strains_percent": [5.3, -6.6], "area_angstrom2": 92.2, "formula": "Ge53Rh73Si61Sn32", "electron_barrier_eV": 0.79, "hole_barrier_eV": 0.24, "interface_energy_J_per_m2": -0.39, "rough_electron_barriers_at_the_semiconductors_upper_and_lower_faces_from_the_field_in_its_middle_eV": [0.93, 0.65], "depth_of_the_deepest_atom_whose_bonding_differs_from_the_bulks_angstrom": 4.1, "k_mesh": [4, 4, 1], "largest_force_eV_per_angstrom": 0.104, "relaxation_settled": true, "thickest_mixed_layer_angstrom": 3.3, "contact_atoms": 105, "contact_atoms_over_3.6_angstrom_from_the_semiconductors": 56, "structure_from_the_learned_potential": {"lattice_angstrom": [[3.921, 7.841, 0.0], [-7.841, 7.841, 0.0], [-0.381, -5.264, 43.25]], "species": ["Sn", "Sn", "Sn", "Sn", "Rh", "Rh", "Rh", "Rh", "Sn", "Rh", "Sn", "Sn", "Sn", "Rh", "Si", "Si", "Si", "Ge", "Rh", "Rh", "Rh", "Rh", "Si", "Rh", "Rh", "Si", "Rh", "Rh", "Si", "Ge", "Rh", "Ge", "Ge", "Ge", "Ge", "Rh", "Si", "Si", "Si", "Si", "Si", "Si", "Si", "Ge", "Ge", "Ge", "Ge", "Ge", "Ge", "Si", "Si", "Si", "Si", "Si", "Si", "Ge", "Ge", "Ge", "Ge", "Ge", "Ge", "Si", "Si", "Si", "Si", "Si", "Si", "Ge", "Ge", "Ge", "Ge", "Ge", "Ge", "Si", "Si", "Si", "Si", "Si", "Si", "Ge", "Ge", "Ge", "Ge", "Ge", "Ge", "Si", "Si", "Si", "Si", "Si", "Si", "Ge", "Ge", "Ge", "Ge", "Ge", "Ge", "Si", "Si", "Si", "Si", "Si", "Si", "Ge", "Ge", "Ge", "Ge", "Ge", "Ge", "Si", "Si", "Si", "Si", "Si", "Si", "Ge", "Ge", "Ge", "Ge", "Ge", "Ge", "Si", "Si", "Si", "Si", "Ge", "Si", "Si", "Rh", "Ge", "Rh", "Rh", "Rh", "Ge", "Ge", "Si", "Si", "Rh", "Rh", "Si", "Rh", "Rh", "Si", "Ge", "Rh", "Rh", "Si", "Si", "Sn", "Rh", "Sn", "Rh", "Sn", "Rh", "Sn", "Rh", "Rh", "Rh", "Rh", "Sn", "Sn", "Sn", "Sn", "Rh", "Rh", "Rh", "Rh", "Rh", "Rh", "Rh", "Rh", "Sn", "Sn", "Sn", "Sn", "Rh", "Rh", "Rh", "Rh", "Rh", "Rh", "Rh", "Rh", "Sn", "Sn", "Sn", "Sn", "Rh", "Rh", "Rh", "Rh", "Rh", "Rh", "Rh", "Rh", "Sn", "Sn", "Sn", "Sn", "Rh", "Rh", "Rh", "Rh", "Rh", "Rh", "Rh", "Rh", "Sn", "Sn", "Sn", "Sn", "Rh", "Rh", "Rh", "Rh", "Rh", "Rh", "Rh", "Rh"], "cartesian_positions_angstrom": [[0.647, 6.895, -16.044], [-1.259, 2.953, -16.01], [-2.199, 12.812, -15.824], [-4.19, 8.918, -15.667], [3.131, 6.354, -15.406], [-3.62, 4.186, -15.262], [0.949, 1.952, -15.17], [-1.822, 7.887, -15.114], [-5.614, 11.92, -14.569], [-2.293, 10.619, -14.268], [0.124, 9.521, -14.285], [-1.643, 5.53, -13.915], [-6.879, 7.546, -13.814], [-4.237, 6.817, -13.816], [1.712, 6.832, -13.545], [-0.45, 2.635, -13.382], [-0.724, 12.34, -13.193], [-2.538, 8.488, -12.669], [-2.619, 3.304, -12.551], [-0.187, 7.532, -12.52], [-4.439, 13.558, -12.493], [0.66, 4.737, -12.475], [-3.093, 11.684, -12.428], [2.618, 8.571, -12.192], [-6.528, 9.76, -12.012], [-4.926, 7.953, -11.813], [-5.683, 5.797, -11.447], [-1.291, 10.684, -11.31], [-5.31, 11.679, -11.38], [-0.803, 3.517, -10.879], [-3.95, 9.87, -10.826], [0.612, 9.219, -10.796], [-3.69, 4.706, -10.652], [0.029, 6.124, -10.423], [-4.036, 14.452, -10.277], [-1.67, 8.055, -10.212], [0.085, 1.2, -10.084], [-2.24, 10.082, -9.221], [-2.077, 5.826, -9.187], [-5.66, 9.73, -9.171], [-5.876, 5.944, -9.094], [1.925, 5.929, -8.948], [2.068, 9.686, -8.914], [-1.974, 7.871, -7.715], [-5.901, 11.699, -7.716], [-5.773, 7.846, -7.651], [-2.011, 11.846, -7.636], [-1.974, 3.922, -7.634], [1.94, 7.795, -7.468], [0.07, -0.003, -6.242], [0.008, 3.919, -6.267], [-0.068, 7.842, -6.235], [-3.946, 3.922, -6.258], [-3.866, 7.848, -6.252], [-3.967, 11.771, -6.254], [0.0, 1.96, -4.852], [0.0, 5.881, -4.852], [0.0, 9.802, -4.852], [-3.921, 5.881, -4.852], [-3.921, 9.802, -4.852], [-3.921, 13.722, -4.852], [-1.96, 13.722, -3.465], [-5.881, 9.802, -3.465], [1.96, 5.881, -3.465], [1.96, 9.802, -3.465], [-1.96, 5.881, -3.465], [-1.96, 9.802, -3.465], [-5.881, 7.841, -2.079], [1.96, 3.921, -2.079], [1.96, 7.841, -2.079], [-1.96, 3.921, -2.079], [-1.96, 7.841, -2.079], [-1.96, 11.762, -2.079], [-3.921, 3.921, -0.693], [-3.921, 7.841, -0.693], [-3.921, 11.762, -0.693], [0.0, 0.0, -0.693], [0.0, 3.921, -0.693], [0.0, 7.841, -0.693], [-3.921, 5.881, 0.693], [-3.921, 9.802, 0.693], [-3.921, 13.722, 0.693], [0.0, 1.96, 0.693], [0.0, 5.881, 0.693], [0.0, 9.802, 0.693], [1.96, 9.802, 2.079], [-1.96, 5.881, 2.079], [-1.96, 9.802, 2.079], [-5.881, 5.881, 2.079], [-5.881, 9.802, 2.079], [1.96, 5.881, 2.079], [-1.96, 3.921, 3.465], [-1.96, 7.841, 3.465], [-1.96, 11.762, 3.465], [-5.881, 7.841, 3.465], [1.96, 3.921, 3.465], [1.96, 7.841, 3.465], [0.0, 0.0, 4.852], [0.0, 3.921, 4.852], [0.0, 7.841, 4.852], [-3.921, 3.921, 4.852], [-3.921, 7.841, 4.852], [-3.921, 11.762, 4.852], [0.004, 1.964, 6.196], [-0.012, 5.888, 6.303], [0.084, 9.787, 6.213], [-3.9, 5.875, 6.3], [-3.994, 9.799, 6.177], [-3.913, 13.729, 6.291], [-1.979, 9.719, 7.386], [-5.931, 9.914, 7.607], [-1.869, 1.927, 7.663], [1.96, 5.928, 7.721], [-5.855, 5.872, 7.731], [-1.96, 5.84, 7.776], [-2.001, 11.527, 8.866], [-5.974, 7.993, 9.014], [-2.002, 7.947, 8.97], [1.956, 3.969, 9.096], [-1.909, 3.808, 9.146], [2.047, 7.873, 9.184], [-0.024, 8.625, 10.175], [-0.056, 11.045, 10.281], [-3.966, 8.402, 10.367], [-3.877, 11.478, 10.423], [-5.025, 5.898, 10.566], [0.076, 3.774, 10.613], [-3.831, 15.441, 10.694], [-3.29, 13.367, 11.682], [-6.674, 9.897, 11.986], [-3.391, 6.975, 12.143], [-4.134, 9.87, 12.139], [-0.554, 12.207, 12.341], [-0.745, 8.282, 12.394], [2.299, 5.925, 12.536], [-1.942, 10.366, 12.731], [-2.217, 4.905, 12.772], [0.072, 4.282, 12.942], [-7.626, 7.9, 13.101], [-5.578, 6.555, 13.187], [1.388, 8.041, 13.685], [-1.267, 6.622, 14.067], [-0.576, 2.121, 14.111], [-3.59, 8.091, 14.251], [-2.649, 3.136, 14.322], [-3.842, 13.123, 14.42], [-1.593, 12.221, 14.463], [0.919, 5.948, 14.598], [-5.607, 11.101, 14.764], [-2.97, 10.368, 14.98], [-0.486, 9.163, 15.288], [-5.447, 6.595, 15.541], [-3.013, 5.439, 15.711], [-0.476, 4.332, 15.666], [3.36, 7.487, 15.781], [0.574, 1.917, 16.348], [-2.492, 7.888, 16.488], [-0.8, 11.53, 16.573], [2.015, 5.388, 16.579], [-3.19, 12.471, 17.021], [-2.006, 2.569, 17.049], [-4.93, 8.639, 17.124], [-0.184, 6.592, 17.214], [-3.097, 14.983, 18.005], [-5.171, 11.016, 18.072], [-2.19, 5.094, 18.121], [-0.25, 9.1, 17.978], [2.187, 8.014, 18.29], [0.237, 4.095, 18.422], [-4.635, 6.11, 18.389], [-2.712, 10.056, 18.341], [2.303, 5.583, 19.41], [0.364, 1.62, 19.321], [-0.627, 11.466, 19.402], [-2.58, 7.568, 19.376], [-0.11, 6.785, 19.798], [-2.077, 2.789, 19.684], [-3.041, 12.653, 19.661], [-4.977, 8.715, 19.762], [-4.037, 15.12, 20.734], [-6.014, 11.18, 20.76], [-3.069, 5.333, 20.809], [-1.099, 9.253, 20.816], [1.396, 8.471, 21.073], [-0.6, 4.53, 21.038], [-5.485, 6.487, 21.064], [-3.499, 10.446, 21.044], [1.496, 5.957, 22.034], [-0.441, 2.042, 21.991], [-1.415, 11.834, 22.072], [-3.38, 7.915, 22.068], [-0.942, 6.949, 22.49], [-2.885, 3.029, 22.473], [-3.87, 12.815, 22.421], [-5.821, 8.899, 22.442], [-3.988, 15.324, 23.384], [-5.955, 11.419, 23.403], [-3.041, 5.514, 23.502], [-1.035, 9.458, 23.5], [1.371, 8.294, 23.739], [-0.63, 4.353, 23.703], [-5.521, 6.265, 23.744], [-3.524, 10.216, 23.722], [2.348, 5.821, 24.68], [0.356, 1.88, 24.65], [-0.605, 11.641, 24.893], [-2.544, 7.76, 24.802], [-0.137, 6.586, 25.133], [-2.121, 2.624, 25.198], [-3.08, 12.415, 25.153], [-5.055, 8.486, 25.09], [-3.24, 14.886, 26.095], [-5.172, 10.999, 26.007], [-2.21, 5.099, 26.144], [-0.296, 9.052, 26.246], [2.107, 8.03, 26.596], [0.217, 4.126, 26.425], [-4.639, 6.103, 26.552], [-2.737, 10.034, 26.649]]}, "structure_relaxed_in_r2scan": {"lattice_angstrom": [[3.921, 7.841, 0.0], [-7.841, 7.841, 0.0], [-0.406, -5.308, 43.237]], "species": ["Sn", "Sn", "Sn", "Sn", "Rh", "Rh", "Rh", "Rh", "Sn", "Rh", "Sn", "Sn", "Sn", "Rh", "Si", "Si", "Si", "Ge", "Rh", "Rh", "Rh", "Rh", "Si", "Rh", "Rh", "Si", "Rh", "Rh", "Si", "Ge", "Rh", "Ge", "Ge", "Ge", "Ge", "Rh", "Si", "Si", "Si", "Si", "Si", "Si", "Si", "Ge", "Ge", "Ge", "Ge", "Ge", "Ge", "Si", "Si", "Si", "Si", "Si", "Si", "Ge", "Ge", "Ge", "Ge", "Ge", "Ge", "Si", "Si", "Si", "Si", "Si", "Si", "Ge", "Ge", "Ge", "Ge", "Ge", "Ge", "Si", "Si", "Si", "Si", "Si", "Si", "Ge", "Ge", "Ge", "Ge", "Ge", "Ge", "Si", "Si", "Si", "Si", "Si", "Si", "Ge", "Ge", "Ge", "Ge", "Ge", "Ge", "Si", "Si", "Si", "Si", "Si", "Si", "Ge", "Ge", "Ge", "Ge", "Ge", "Ge", "Si", "Si", "Si", "Si", "Si", "Si", "Ge", "Ge", "Ge", "Ge", "Ge", "Ge", "Si", "Si", "Si", "Si", "Ge", "Si", "Si", "Rh", "Ge", "Rh", "Rh", "Rh", "Ge", "Ge", "Si", "Si", "Rh", "Rh", "Si", "Rh", "Rh", "Si", "Ge", "Rh", "Rh", "Si", "Si", "Sn", "Rh", "Sn", "Rh", "Sn", "Rh", "Sn", "Rh", "Rh", "Rh", "Rh", "Sn", "Sn", "Sn", "Sn", "Rh", "Rh", "Rh", "Rh", "Rh", "Rh", "Rh", "Rh", "Sn", "Sn", "Sn", "Sn", "Rh", "Rh", "Rh", "Rh", "Rh", "Rh", "Rh", "Rh", "Sn", "Sn", "Sn", "Sn", "Rh", "Rh", "Rh", "Rh", "Rh", "Rh", "Rh", "Rh", "Sn", "Sn", "Sn", "Sn", "Rh", "Rh", "Rh", "Rh", "Rh", "Rh", "Rh", "Rh", "Sn", "Sn", "Sn", "Sn", "Rh", "Rh", "Rh", "Rh", "Rh", "Rh", "Rh", "Rh"], "cartesian_positions_angstrom": [[0.656, 6.942, -16.031], [-1.236, 2.978, -15.972], [-2.167, 12.878, -15.776], [-4.205, 8.985, -15.668], [3.14, 6.396, -15.389], [-3.615, 4.168, -15.275], [0.95, 1.96, -15.169], [-1.893, 7.899, -15.064], [-5.648, 11.95, -14.576], [-2.244, 10.651, -14.267], [0.144, 9.518, -14.263], [-1.667, 5.54, -13.905], [-6.898, 7.619, -13.763], [-4.294, 6.761, -13.86], [1.76, 6.85, -13.525], [-0.399, 2.595, -13.315], [-0.706, 12.316, -13.185], [-2.532, 8.451, -12.658], [-2.595, 3.328, -12.512], [-0.158, 7.492, -12.557], [-4.409, 13.532, -12.524], [0.695, 4.694, -12.451], [-3.097, 11.637, -12.414], [2.618, 8.564, -12.134], [-6.53, 9.744, -11.847], [-4.903, 7.933, -11.826], [-5.7, 5.799, -11.46], [-1.27, 10.714, -11.319], [-5.282, 11.71, -11.331], [-0.81, 3.591, -10.817], [-3.911, 9.879, -10.846], [0.6, 9.198, -10.767], [-3.718, 4.743, -10.606], [0.039, 6.147, -10.436], [-4.048, 14.414, -10.291], [-1.644, 8.051, -10.224], [0.044, 1.138, -10.03], [-2.223, 10.06, -9.202], [-2.094, 5.816, -9.143], [-5.652, 9.766, -9.2], [-5.848, 5.912, -9.086], [1.917, 5.929, -8.93], [2.05, 9.679, -8.887], [-1.983, 7.878, -7.715], [-5.922, 11.691, -7.716], [-5.789, 7.851, -7.688], [-2.014, 11.83, -7.63], [-1.975, 3.915, -7.608], [1.942, 7.783, -7.442], [0.071, -0.001, -6.236], [0.004, 3.91, -6.249], [-0.071, 7.832, -6.221], [-3.953, 3.922, -6.245], [-3.887, 7.853, -6.258], [-3.975, 11.77, -6.254], [0.0, 1.96, -4.852], [0.0, 5.881, -4.852], [0.0, 9.802, -4.852], [-3.921, 5.881, -4.852], [-3.921, 9.802, -4.852], [-3.921, 13.722, -4.852], [-1.96, 13.722, -3.465], [-5.881, 9.802, -3.465], [1.96, 5.881, -3.465], [1.96, 9.802, -3.465], [-1.96, 5.881, -3.465], [-1.96, 9.802, -3.465], [-5.881, 7.841, -2.079], [1.96, 3.921, -2.079], [1.96, 7.841, -2.079], [-1.96, 3.921, -2.079], [-1.96, 7.841, -2.079], [-1.96, 11.762, -2.079], [-3.921, 3.921, -0.693], [-3.921, 7.841, -0.693], [-3.921, 11.762, -0.693], [0.0, 0.0, -0.693], [0.0, 3.921, -0.693], [0.0, 7.841, -0.693], [-3.921, 5.881, 0.693], [-3.921, 9.802, 0.693], [-3.921, 13.722, 0.693], [0.0, 1.96, 0.693], [0.0, 5.881, 0.693], [0.0, 9.802, 0.693], [1.96, 9.802, 2.079], [-1.96, 5.881, 2.079], [-1.96, 9.802, 2.079], [-5.881, 5.881, 2.079], [-5.881, 9.802, 2.079], [1.96, 5.881, 2.079], [-1.96, 3.921, 3.465], [-1.96, 7.841, 3.465], [-1.96, 11.762, 3.465], [-5.881, 7.841, 3.465], [1.96, 3.921, 3.465], [1.96, 7.841, 3.465], [0.0, 0.0, 4.852], [0.0, 3.921, 4.852], [0.0, 7.841, 4.852], [-3.921, 3.921, 4.852], [-3.921, 7.841, 4.852], [-3.921, 11.762, 4.852], [0.01, 1.96, 6.196], [-0.013, 5.89, 6.295], [0.085, 9.786, 6.22], [-3.912, 5.877, 6.283], [-3.98, 9.799, 6.183], [-3.951, 13.73, 6.266], [-1.971, 9.747, 7.411], [-5.919, 9.896, 7.601], [-1.861, 1.93, 7.653], [1.946, 5.922, 7.717], [-5.902, 5.874, 7.65], [-1.966, 5.84, 7.746], [-1.984, 11.59, 8.873], [-5.986, 7.948, 9.008], [-2.014, 7.932, 8.969], [1.972, 3.956, 9.084], [-1.904, 3.818, 9.123], [2.049, 7.874, 9.183], [-0.029, 8.636, 10.156], [-0.032, 11.047, 10.265], [-3.973, 8.403, 10.363], [-3.884, 11.501, 10.421], [-5.03, 5.929, 10.628], [0.076, 3.772, 10.587], [-3.844, 15.428, 10.694], [-3.285, 13.361, 11.71], [-6.713, 9.872, 11.935], [-3.376, 6.972, 12.144], [-4.154, 9.88, 12.126], [-0.56, 12.183, 12.346], [-0.724, 8.273, 12.395], [2.288, 5.903, 12.486], [-1.963, 10.336, 12.731], [-2.229, 4.892, 12.78], [0.02, 4.273, 12.923], [-7.639, 7.902, 13.133], [-5.567, 6.583, 13.196], [1.39, 8.0, 13.653], [-1.274, 6.631, 14.074], [-0.532, 2.141, 14.123], [-3.587, 8.076, 14.247], [-2.635, 3.094, 14.322], [-3.877, 13.139, 14.444], [-1.667, 12.242, 14.424], [0.915, 5.925, 14.566], [-5.619, 11.112, 14.782], [-3.0, 10.354, 14.978], [-0.508, 9.168, 15.259], [-5.425, 6.578, 15.548], [-3.016, 5.395, 15.665], [-0.487, 4.335, 15.663], [3.364, 7.507, 15.8], [0.561, 1.931, 16.39], [-2.532, 7.859, 16.489], [-0.865, 11.523, 16.535], [1.988, 5.414, 16.564], [-3.21, 12.532, 17.029], [-2.021, 2.59, 17.034], [-4.932, 8.66, 17.113], [-0.194, 6.608, 17.19], [-3.071, 15.037, 18.003], [-5.145, 11.034, 18.013], [-2.193, 5.114, 18.076], [-0.249, 9.109, 17.926], [2.187, 8.037, 18.326], [0.255, 4.128, 18.428], [-4.641, 6.108, 18.412], [-2.702, 10.06, 18.373], [2.314, 5.62, 19.396], [0.352, 1.668, 19.328], [-0.625, 11.496, 19.384], [-2.593, 7.58, 19.384], [-0.13, 6.797, 19.778], [-2.098, 2.804, 19.694], [-3.046, 12.673, 19.672], [-5.009, 8.71, 19.752], [-3.976, 15.155, 20.746], [-5.959, 11.207, 20.731], [-3.009, 5.348, 20.816], [-1.056, 9.275, 20.782], [1.414, 8.456, 21.077], [-0.56, 4.518, 21.03], [-5.441, 6.476, 21.07], [-3.48, 10.425, 21.046], [1.52, 5.962, 22.007], [-0.43, 2.041, 21.98], [-1.388, 11.827, 22.027], [-3.356, 7.93, 22.043], [-0.93, 6.947, 22.495], [-2.871, 3.011, 22.52], [-3.843, 12.798, 22.455], [-5.812, 8.89, 22.468], [-3.973, 15.29, 23.4], [-5.931, 11.393, 23.387], [-3.002, 5.493, 23.495], [-1.028, 9.43, 23.491], [1.407, 8.313, 23.763], [-0.576, 4.365, 23.691], [-5.464, 6.276, 23.74], [-3.493, 10.222, 23.75], [2.306, 5.807, 24.69], [0.328, 1.881, 24.644], [-0.618, 11.643, 24.869], [-2.571, 7.742, 24.813], [-0.153, 6.6, 25.116], [-2.127, 2.655, 25.214], [-3.082, 12.434, 25.158], [-5.065, 8.504, 25.096], [-3.241, 14.885, 26.071], [-5.167, 10.996, 25.992], [-2.207, 5.118, 26.123], [-0.29, 9.044, 26.23], [2.115, 8.012, 26.615], [0.221, 4.123, 26.428], [-4.612, 6.138, 26.597], [-2.733, 10.022, 26.66]]}}, {"contact_face": "(001)", "contact_strains_percent": [-0.0, -1.6], "area_angstrom2": 92.2, "formula": "Ge49Rh73Si56Sn32", "electron_barrier_eV": 0.68, "hole_barrier_eV": 0.35, "interface_energy_J_per_m2": -0.19, "rough_electron_barriers_at_the_semiconductors_upper_and_lower_faces_from_the_field_in_its_middle_eV": [0.74, 0.63], "depth_of_the_deepest_atom_whose_bonding_differs_from_the_bulks_angstrom": 4.3, "k_mesh": [6, 2, 1], "largest_force_eV_per_angstrom": 0.037, "relaxation_settled": true, "thickest_mixed_layer_angstrom": 3.5, "contact_atoms": 105, "contact_atoms_over_3.6_angstrom_from_the_semiconductors": 61, "structure_from_the_learned_potential": {"lattice_angstrom": [[3.921, 3.921, 0.0], [-11.762, 11.762, 0.0], [-0.596, 3.974, 40.998]], "species": ["Sn", "Sn", "Sn", "Sn", "Rh", "Rh", "Rh", "Rh", "Sn", "Sn", "Sn", "Rh", "Rh", "Si", "Sn", "Si", "Ge", "Rh", "Si", "Rh", "Rh", "Si", "Rh", "Si", "Rh", "Rh", "Si", "Rh", "Ge", "Rh", "Rh", "Si", "Ge", "Ge", "Rh", "Si", "Ge", "Ge", "Si", "Si", "Si", "Si", "Si", "Si", "Ge", "Ge", "Ge", "Ge", "Ge", "Ge", "Si", "Si", "Si", "Si", "Si", "Si", "Ge", "Ge", "Ge", "Ge", "Ge", "Ge", "Si", "Si", "Si", "Si", "Si", "Si", "Ge", "Ge", "Ge", "Ge", "Ge", "Ge", "Si", "Si", "Si", "Si", "Si", "Si", "Ge", "Ge", "Ge", "Ge", "Ge", "Ge", "Si", "Si", "Si", "Si", "Si", "Si", "Ge", "Ge", "Ge", "Ge", "Ge", "Ge", "Si", "Si", "Si", "Si", "Si", "Si", "Ge", "Ge", "Ge", "Ge", "Ge", "Ge", "Si", "Si", "Si", "Si", "Si", "Si", "Ge", "Ge", "Rh", "Ge", "Ge", "Ge", "Ge", "Rh", "Ge", "Rh", "Rh", "Si", "Si", "Si", "Si", "Rh", "Rh", "Rh", "Rh", "Si", "Rh", "Si", "Sn", "Sn", "Sn", "Rh", "Rh", "Sn", "Rh", "Rh", "Rh", "Rh", "Rh", "Rh", "Sn", "Sn", "Sn", "Sn", "Rh", "Rh", "Rh", "Rh", "Rh", "Rh", "Rh", "Rh", "Sn", "Sn", "Sn", "Sn", "Rh", "Rh", "Rh", "Rh", "Rh", "Rh", "Rh", "Rh", "Sn", "Sn", "Sn", "Sn", "Rh", "Rh", "Rh", "Rh", "Rh", "Rh", "Rh", "Rh", "Sn", "Sn", "Sn", "Sn", "Rh", "Rh", "Rh", "Rh", "Rh", "Rh", "Rh", "Rh", "Sn", "Sn", "Sn", "Sn", "Rh", "Rh", "Rh", "Rh", "Rh", "Rh", "Rh", "Rh"], "cartesian_positions_angstrom": [[-2.227, 2.416, -16.062], [-7.906, 8.012, -16.024], [-10.953, 11.206, -15.836], [-4.935, 5.199, -15.741], [-0.254, 4.461, -15.609], [-6.001, 10.019, -15.624], [-9.128, 13.106, -15.37], [-2.111, 6.715, -15.071], [-4.101, 8.39, -14.989], [-6.836, 12.203, -14.69], [1.97, 3.559, -14.311], [-8.385, 9.789, -14.06], [-2.965, 4.376, -13.784], [-0.897, 3.215, -13.705], [-0.191, 5.955, -13.446], [-9.369, 11.915, -13.259], [-3.357, 11.229, -13.304], [0.265, 1.207, -13.249], [-6.159, 9.806, -13.179], [-2.045, 8.947, -13.069], [-7.132, 14.16, -12.972], [-2.934, 6.702, -12.815], [-4.961, 7.861, -12.473], [-5.339, 12.744, -12.109], [-7.444, 11.522, -11.972], [0.673, 3.811, -11.948], [3.034, 3.782, -11.701], [-1.959, 2.468, -11.701], [-3.891, 4.147, -11.476], [-4.749, 10.563, -11.306], [-1.838, 5.332, -11.286], [-2.358, 10.297, -11.069], [0.225, 1.808, -10.584], [-7.812, 13.464, -10.483], [-2.041, 7.998, -10.238], [-4.338, 8.366, -10.334], [-8.043, 9.822, -10.259], [0.219, 5.351, -10.129], [-5.908, 9.857, -9.172], [-2.72, 5.904, -9.13], [-9.726, 13.66, -9.04], [-1.752, 2.074, -9.023], [-5.13, 5.914, -8.884], [-6.028, 13.77, -8.895], [2.001, 3.93, -7.702], [-5.844, 7.89, -7.673], [-1.988, 4.035, -7.662], [-1.949, 7.818, -7.64], [-5.896, 11.745, -7.625], [-9.828, 11.79, -7.541], [-7.828, 7.829, -6.27], [-7.836, 11.749, -6.218], [0.008, 7.806, -6.25], [-3.906, 7.878, -6.259], [-0.034, 0.005, -6.214], [0.009, 3.951, -6.297], [-7.841, 9.802, -4.852], [-7.841, 13.722, -4.852], [-3.921, 5.881, -4.852], [-3.921, 9.802, -4.852], [0.0, 1.96, -4.852], [0.0, 5.881, -4.852], [-5.881, 5.881, -3.465], [-5.881, 9.802, -3.465], [1.96, 5.881, -3.465], [-1.96, 5.881, -3.465], [-9.802, 9.802, -3.465], [1.96, 1.96, -3.465], [-5.881, 7.841, -2.079], [-5.881, 11.762, -2.079], [-1.96, 3.921, -2.079], [-1.96, 7.841, -2.079], [-9.802, 11.762, -2.079], [1.96, 3.921, -2.079], [0.0, 7.841, -0.693], [-3.921, 7.841, -0.693], [0.0, 0.0, -0.693], [0.0, 3.921, -0.693], [-3.921, 11.762, -0.693], [-7.841, 11.762, -0.693], [-3.921, 5.881, 0.693], [-3.921, 9.802, 0.693], [0.0, 1.96, 0.693], [0.0, 5.881, 0.693], [-7.841, 9.802, 0.693], [-7.841, 13.722, 0.693], [1.96, 5.881, 2.079], [-1.96, 5.881, 2.079], [-9.802, 9.802, 2.079], [1.96, 1.96, 2.079], [-5.881, 5.881, 2.079], [-5.881, 9.802, 2.079], [-1.96, 3.921, 3.465], [-1.96, 7.841, 3.465], [-9.802, 11.762, 3.465], [1.96, 3.921, 3.465], [-5.881, 7.841, 3.465], [-5.881, 11.762, 3.465], [0.0, 0.0, 4.852], [0.0, 3.921, 4.852], [-3.921, 11.762, 4.852], [-7.841, 11.762, 4.852], [0.0, 7.841, 4.852], [-3.921, 7.841, 4.852], [0.007, 1.94, 6.228], [0.037, 5.858, 6.262], [-7.833, 9.789, 6.276], [-7.85, 13.76, 6.232], [-3.879, 5.892, 6.218], [-3.987, 9.799, 6.258], [-9.821, 9.906, 7.643], [-1.908, 1.973, 7.705], [-9.818, 13.597, 7.644], [-5.881, 9.916, 7.793], [-5.885, 5.96, 7.533], [-1.917, 5.816, 7.713], [-6.729, 11.968, 8.907], [1.991, 3.804, 8.938], [-4.514, 5.718, 9.386], [-2.209, 7.77, 9.052], [-2.965, 3.859, 8.992], [-6.126, 7.928, 9.105], [-9.391, 11.761, 9.23], [-4.501, 10.804, 9.702], [-0.576, 2.976, 9.74], [-1.56, 5.544, 10.254], [-4.102, 8.091, 10.633], [-2.451, 9.821, 10.783], [0.741, 6.028, 10.67], [-5.396, 12.612, 10.886], [-8.414, 15.036, 10.843], [-7.877, 12.689, 11.098], [0.981, 3.806, 11.314], [-10.046, 10.861, 11.402], [-6.854, 8.164, 11.643], [-5.06, 9.956, 11.871], [-1.088, 1.804, 11.829], [-2.138, 7.12, 11.948], [-1.904, 4.185, 12.716], [-7.745, 10.404, 12.83], [-10.386, 13.17, 12.804], [-2.88, 9.139, 12.984], [-0.083, 6.264, 12.806], [-4.828, 7.072, 13.038], [-5.583, 12.076, 13.091], [-8.511, 15.034, 13.159], [-5.632, 9.338, 14.108], [-2.636, 6.312, 14.148], [0.227, 3.423, 14.112], [-8.474, 12.318, 14.35], [2.088, 5.27, 14.471], [-6.575, 14.126, 14.595], [-0.794, 8.185, 14.603], [-3.719, 11.156, 14.7], [-11.102, 12.635, 15.487], [-2.263, 3.799, 15.469], [-5.209, 6.699, 15.59], [-8.117, 9.704, 15.529], [-9.14, 14.597, 15.924], [-0.308, 5.753, 15.832], [-3.268, 8.676, 15.919], [-6.168, 11.645, 15.959], [0.221, 3.362, 16.861], [-2.693, 6.271, 16.939], [-5.641, 9.247, 16.944], [-8.602, 12.192, 16.988], [-1.642, 1.499, 17.129], [-4.57, 4.392, 17.222], [-7.499, 7.384, 17.298], [-10.488, 10.335, 17.234], [-10.666, 13.1, 18.322], [-1.808, 4.219, 18.323], [-4.721, 7.205, 18.346], [-7.673, 10.156, 18.359], [-8.626, 15.152, 18.597], [0.243, 6.253, 18.563], [-2.68, 9.235, 18.592], [-5.65, 12.218, 18.602], [0.722, 3.861, 19.619], [-2.134, 6.824, 19.583], [-5.082, 9.803, 19.626], [-8.056, 12.767, 19.622], [-1.244, 1.897, 19.978], [-4.1, 4.861, 19.992], [-7.036, 7.84, 20.04], [-10.018, 10.806, 20.015], [-10.602, 13.218, 21.002], [-1.719, 4.276, 21.009], [-4.624, 7.278, 20.985], [-7.588, 10.269, 21.007], [-8.729, 15.094, 21.304], [0.154, 6.165, 21.263], [-2.77, 9.151, 21.254], [-5.691, 12.118, 21.248], [0.276, 3.469, 22.501], [-2.562, 6.341, 22.324], [-5.594, 9.269, 22.42], [-8.566, 12.31, 22.358], [2.155, 5.363, 22.797], [-0.696, 8.252, 22.636], [-3.668, 11.175, 22.709], [-6.659, 14.139, 22.634], [-11.099, 12.644, 23.7], [-2.243, 3.872, 23.945], [-5.137, 6.771, 23.619], [-8.155, 9.675, 23.667], [-9.136, 14.556, 24.099], [-0.318, 5.885, 24.114], [-3.248, 8.792, 24.008], [-6.098, 11.47, 23.972]]}, "structure_relaxed_in_r2scan": {"lattice_angstrom": [[3.921, 3.921, 0.0], [-11.762, 11.762, 0.0], [-0.456, 4.034, 41.029]], "species": ["Sn", "Sn", "Sn", "Sn", "Rh", "Rh", "Rh", "Rh", "Sn", "Sn", "Sn", "Rh", "Rh", "Si", "Sn", "Si", "Ge", "Rh", "Si", "Rh", "Rh", "Si", "Rh", "Si", "Rh", "Rh", "Si", "Rh", "Ge", "Rh", "Rh", "Si", "Ge", "Ge", "Rh", "Si", "Ge", "Ge", "Si", "Si", "Si", "Si", "Si", "Si", "Ge", "Ge", "Ge", "Ge", "Ge", "Ge", "Si", "Si", "Si", "Si", "Si", "Si", "Ge", "Ge", "Ge", "Ge", "Ge", "Ge", "Si", "Si", "Si", "Si", "Si", "Si", "Ge", "Ge", "Ge", "Ge", "Ge", "Ge", "Si", "Si", "Si", "Si", "Si", "Si", "Ge", "Ge", "Ge", "Ge", "Ge", "Ge", "Si", "Si", "Si", "Si", "Si", "Si", "Ge", "Ge", "Ge", "Ge", "Ge", "Ge", "Si", "Si", "Si", "Si", "Si", "Si", "Ge", "Ge", "Ge", "Ge", "Ge", "Ge", "Si", "Si", "Si", "Si", "Si", "Si", "Ge", "Ge", "Rh", "Ge", "Ge", "Ge", "Ge", "Rh", "Ge", "Rh", "Rh", "Si", "Si", "Si", "Si", "Rh", "Rh", "Rh", "Rh", "Si", "Rh", "Si", "Sn", "Sn", "Sn", "Rh", "Rh", "Sn", "Rh", "Rh", "Rh", "Rh", "Rh", "Rh", "Sn", "Sn", "Sn", "Sn", "Rh", "Rh", "Rh", "Rh", "Rh", "Rh", "Rh", "Rh", "Sn", "Sn", "Sn", "Sn", "Rh", "Rh", "Rh", "Rh", "Rh", "Rh", "Rh", "Rh", "Sn", "Sn", "Sn", "Sn", "Rh", "Rh", "Rh", "Rh", "Rh", "Rh", "Rh", "Rh", "Sn", "Sn", "Sn", "Sn", "Rh", "Rh", "Rh", "Rh", "Rh", "Rh", "Rh", "Rh", "Sn", "Sn", "Sn", "Sn", "Rh", "Rh", "Rh", "Rh", "Rh", "Rh", "Rh", "Rh"], "cartesian_positions_angstrom": [[-2.254, 2.343, -16.087], [-7.969, 7.984, -15.999], [-11.033, 11.201, -15.968], [-5.001, 5.143, -15.683], [-0.199, 4.373, -15.605], [-6.106, 10.086, -15.639], [-9.162, 13.104, -15.475], [-2.288, 6.719, -15.083], [-4.259, 8.41, -14.929], [-6.872, 12.287, -14.64], [1.988, 3.514, -14.256], [-8.478, 9.85, -14.085], [-3.034, 4.343, -13.783], [-0.963, 3.195, -13.705], [-0.33, 5.97, -13.511], [-9.412, 11.968, -13.323], [-3.399, 11.132, -13.325], [0.256, 1.244, -13.11], [-6.238, 9.779, -13.208], [-2.153, 8.871, -12.994], [-7.124, 14.194, -12.806], [-3.087, 6.658, -12.821], [-5.075, 7.818, -12.376], [-5.319, 12.77, -12.082], [-7.486, 11.552, -12.013], [0.572, 3.911, -11.948], [2.933, 3.799, -11.652], [-1.94, 2.466, -11.663], [-3.953, 4.149, -11.496], [-4.83, 10.539, -11.343], [-1.924, 5.334, -11.276], [-2.446, 10.259, -10.992], [0.225, 1.917, -10.581], [-7.85, 13.433, -10.454], [-2.024, 7.976, -10.164], [-4.284, 8.43, -10.311], [-8.042, 9.951, -10.223], [0.143, 5.541, -10.152], [-5.945, 9.828, -9.128], [-2.759, 5.885, -9.102], [-9.758, 13.663, -9.009], [-1.798, 2.079, -9.005], [-5.136, 5.88, -8.824], [-6.045, 13.762, -8.891], [1.988, 3.937, -7.693], [-5.862, 7.861, -7.654], [-1.988, 4.044, -7.646], [-1.933, 7.805, -7.594], [-5.887, 11.742, -7.626], [-9.838, 11.781, -7.536], [-7.841, 7.828, -6.255], [-7.84, 11.747, -6.223], [0.027, 7.806, -6.217], [-3.915, 7.868, -6.241], [-0.041, 0.004, -6.209], [0.008, 3.957, -6.282], [-7.841, 9.802, -4.852], [-7.841, 13.722, -4.852], [-3.921, 5.881, -4.852], [-3.921, 9.802, -4.852], [0.0, 1.96, -4.852], [0.0, 5.881, -4.852], [-5.881, 5.881, -3.465], [-5.881, 9.802, -3.465], [1.96, 5.881, -3.465], [-1.96, 5.881, -3.465], [-9.802, 9.802, -3.465], [1.96, 1.96, -3.465], [-5.881, 7.841, -2.079], [-5.881, 11.762, -2.079], [-1.96, 3.921, -2.079], [-1.96, 7.841, -2.079], [-9.802, 11.762, -2.079], [1.96, 3.921, -2.079], [0.0, 7.841, -0.693], [-3.921, 7.841, -0.693], [0.0, 0.0, -0.693], [0.0, 3.921, -0.693], [-3.921, 11.762, -0.693], [-7.841, 11.762, -0.693], [-3.921, 5.881, 0.693], [-3.921, 9.802, 0.693], [0.0, 1.96, 0.693], [0.0, 5.881, 0.693], [-7.841, 9.802, 0.693], [-7.841, 13.722, 0.693], [1.96, 5.881, 2.079], [-1.96, 5.881, 2.079], [-9.802, 9.802, 2.079], [1.96, 1.96, 2.079], [-5.881, 5.881, 2.079], [-5.881, 9.802, 2.079], [-1.96, 3.921, 3.465], [-1.96, 7.841, 3.465], [-9.802, 11.762, 3.465], [1.96, 3.921, 3.465], [-5.881, 7.841, 3.465], [-5.881, 11.762, 3.465], [0.0, 0.0, 4.852], [0.0, 3.921, 4.852], [-3.921, 11.762, 4.852], [-7.841, 11.762, 4.852], [0.0, 7.841, 4.852], [-3.921, 7.841, 4.852], [0.01, 1.954, 6.244], [0.033, 5.853, 6.256], [-7.841, 9.786, 6.252], [-7.861, 13.76, 6.231], [-3.873, 5.886, 6.213], [-4.005, 9.803, 6.257], [-9.809, 9.948, 7.627], [-1.926, 2.027, 7.691], [-9.813, 13.636, 7.673], [-5.921, 9.935, 7.757], [-5.886, 6.046, 7.487], [-1.924, 5.844, 7.698], [-6.688, 11.988, 8.848], [2.097, 3.875, 8.924], [-4.532, 5.718, 9.319], [-2.226, 7.823, 8.948], [-3.038, 3.78, 9.093], [-6.066, 7.958, 9.09], [-9.331, 11.767, 9.218], [-4.455, 10.78, 9.718], [-0.622, 3.184, 9.864], [-1.695, 5.606, 10.209], [-4.041, 8.066, 10.623], [-2.411, 9.847, 10.773], [0.684, 5.882, 10.685], [-5.328, 12.614, 10.836], [-8.259, 15.055, 10.8], [-7.807, 12.702, 11.033], [1.194, 3.699, 11.304], [-9.952, 10.82, 11.433], [-6.784, 8.216, 11.584], [-5.001, 9.947, 11.854], [-1.047, 1.79, 11.874], [-2.098, 7.114, 11.979], [-1.966, 4.152, 12.701], [-7.674, 10.422, 12.851], [-10.326, 13.131, 12.825], [-2.852, 9.113, 12.955], [-0.113, 6.167, 12.83], [-4.81, 7.052, 13.007], [-5.483, 12.062, 13.06], [-8.416, 15.006, 13.155], [-5.563, 9.339, 14.101], [-2.632, 6.311, 14.184], [0.246, 3.387, 14.089], [-8.412, 12.301, 14.394], [2.113, 5.229, 14.476], [-6.508, 14.091, 14.608], [-0.759, 8.177, 14.618], [-3.687, 11.146, 14.742], [-11.055, 12.6, 15.452], [-2.226, 3.786, 15.444], [-5.166, 6.736, 15.555], [-8.051, 9.697, 15.532], [-9.106, 14.581, 15.94], [-0.295, 5.751, 15.856], [-3.221, 8.698, 15.948], [-6.111, 11.646, 16.008], [0.25, 3.342, 16.83], [-2.666, 6.286, 16.96], [-5.59, 9.254, 16.974], [-8.553, 12.186, 17.012], [-1.606, 1.5, 17.133], [-4.54, 4.426, 17.231], [-7.44, 7.406, 17.338], [-10.43, 10.324, 17.246], [-10.639, 13.081, 18.313], [-1.776, 4.208, 18.307], [-4.703, 7.191, 18.375], [-7.657, 10.133, 18.391], [-8.584, 15.137, 18.596], [0.27, 6.26, 18.551], [-2.662, 9.234, 18.637], [-5.618, 12.195, 18.657], [0.767, 3.858, 19.56], [-2.104, 6.831, 19.578], [-5.063, 9.788, 19.644], [-8.016, 12.756, 19.627], [-1.204, 1.902, 19.995], [-4.084, 4.875, 20.04], [-7.016, 7.832, 20.11], [-9.966, 10.78, 20.058], [-10.573, 13.193, 20.985], [-1.709, 4.272, 20.985], [-4.596, 7.295, 21.015], [-7.541, 10.26, 21.045], [-8.697, 15.066, 21.297], [0.149, 6.151, 21.219], [-2.747, 9.161, 21.315], [-5.653, 12.092, 21.322], [0.338, 3.484, 22.414], [-2.508, 6.352, 22.321], [-5.545, 9.282, 22.514], [-8.569, 12.31, 22.381], [2.195, 5.367, 22.741], [-0.655, 8.26, 22.663], [-3.614, 11.186, 22.797], [-6.641, 14.128, 22.658], [-11.092, 12.648, 23.702], [-2.158, 3.865, 23.865], [-5.073, 6.77, 23.645], [-8.146, 9.702, 23.677], [-9.113, 14.516, 24.128], [-0.258, 5.897, 24.056], [-3.187, 8.785, 24.09], [-6.044, 11.448, 24.083]]}}, {"contact_face": "(010)", "contact_strains_percent": [3.3, -0.0], "area_angstrom2": 92.2, "formula": "Ge54Rh65Si60Sn31", "electron_barrier_eV": 0.78, "hole_barrier_eV": 0.26, "interface_energy_J_per_m2": -0.08, "k_mesh": [6, 2, 1], "largest_force_eV_per_angstrom": 0.056, "relaxation_settled": true, "thickest_mixed_layer_angstrom": 3.1, "contact_atoms": 96, "contact_atoms_over_3.6_angstrom_from_the_semiconductors": 51, "structure_from_the_learned_potential": {"lattice_angstrom": [[3.921, 3.921, 0.0], [-11.762, 11.762, 0.0], [-4.593, 1.965, 42.57]], "species": ["Sn", "Sn", "Sn", "Sn", "Rh", "Rh", "Rh", "Rh", "Rh", "Rh", "Rh", "Rh", "Si", "Si", "Si", "Si", "Sn", "Si", "Rh", "Sn", "Sn", "Rh", "Rh", "Rh", "Ge", "Si", "Rh", "Rh", "Rh", "Rh", "Rh", "Ge", "Ge", "Si", "Ge", "Ge", "Ge", "Si", "Si", "Si", "Si", "Si", "Si", "Ge", "Ge", "Ge", "Ge", "Ge", "Ge", "Si", "Si", "Si", "Si", "Si", "Si", "Ge", "Ge", "Ge", "Ge", "Ge", "Ge", "Si", "Si", "Si", "Si", "Si", "Si", "Ge", "Ge", "Ge", "Ge", "Ge", "Ge", "Si", "Si", "Si", "Si", "Si", "Si", "Ge", "Ge", "Ge", "Ge", "Ge", "Ge", "Si", "Si", "Si", "Si", "Si", "Si", "Ge", "Ge", "Ge", "Ge", "Ge", "Ge", "Si", "Si", "Si", "Si", "Si", "Si", "Ge", "Ge", "Ge", "Ge", "Ge", "Ge", "Si", "Si", "Si", "Si", "Si", "Si", "Ge", "Ge", "Ge", "Ge", "Ge", "Ge", "Si", "Si", "Si", "Si", "Si", "Si", "Rh", "Ge", "Ge", "Ge", "Ge", "Ge", "Rh", "Rh", "Rh", "Si", "Rh", "Si", "Ge", "Rh", "Sn", "Rh", "Rh", "Si", "Si", "Sn", "Sn", "Si", "Rh", "Rh", "Sn", "Rh", "Rh", "Rh", "Sn", "Rh", "Rh", "Sn", "Sn", "Rh", "Sn", "Rh", "Rh", "Sn", "Sn", "Rh", "Rh", "Sn", "Sn", "Rh", "Rh", "Rh", "Rh", "Rh", "Rh", "Rh", "Rh", "Sn", "Sn", "Rh", "Rh", "Sn", "Sn", "Rh", "Rh", "Rh", "Rh", "Sn", "Sn", "Rh", "Rh", "Sn", "Sn", "Rh", "Rh", "Rh", "Rh", "Rh", "Rh", "Rh", "Rh", "Sn", "Sn", "Rh", "Rh", "Sn", "Sn", "Rh", "Rh"], "cartesian_positions_angstrom": [[-7.884, 11.775, -15.73], [-11.276, 11.308, -15.774], [-5.318, 5.438, -15.578], [-1.901, 5.967, -15.526], [-9.643, 13.704, -15.605], [-3.366, 3.642, -15.386], [-9.356, 9.482, -15.416], [-3.815, 7.849, -15.333], [-6.816, 7.902, -15.33], [-1.184, 1.713, -15.413], [0.155, 4.112, -15.284], [-5.608, 10.468, -15.199], [2.178, 3.719, -14.058], [-7.465, 9.674, -13.9], [0.866, 5.792, -13.907], [-1.569, 3.817, -13.612], [-3.575, 9.882, -13.633], [-5.747, 12.006, -13.409], [-3.303, 5.669, -13.238], [-9.98, 12.886, -13.117], [-5.156, 7.665, -12.98], [-9.495, 10.255, -12.603], [-0.788, 1.412, -12.568], [0.407, 3.993, -12.357], [-1.827, 7.229, -12.21], [-7.818, 14.857, -12.136], [-7.675, 12.306, -12.048], [-7.662, 8.109, -12.007], [0.554, 7.021, -12.024], [-5.816, 10.127, -11.866], [-1.96, 9.559, -11.52], [-3.572, 5.236, -10.763], [-8.035, 10.22, -10.6], [-3.922, 10.244, -10.437], [-0.042, 2.331, -10.422], [0.089, 5.427, -10.289], [-7.853, 13.708, -10.078], [-5.916, 9.863, -9.251], [-1.947, 9.743, -9.158], [-1.952, 5.769, -9.059], [-1.92, 1.965, -8.954], [1.852, 1.996, -8.95], [-9.739, 9.883, -8.904], [-5.854, 7.852, -7.805], [-1.988, 7.812, -7.718], [-5.829, 11.745, -7.673], [1.984, 3.936, -7.564], [-2.019, 3.907, -7.569], [-9.813, 11.821, -7.537], [-7.782, 7.832, -6.296], [-7.793, 11.775, -6.246], [-0.068, 7.834, -6.239], [-3.941, 7.848, -6.301], [-0.004, -0.004, -6.185], [-0.017, 3.929, -6.23], [-7.841, 9.802, -4.852], [-7.841, 13.722, -4.852], [-3.921, 5.881, -4.852], [-3.921, 9.802, -4.852], [0.0, 1.96, -4.852], [0.0, 5.881, -4.852], [-5.881, 5.881, -3.465], [-5.881, 9.802, -3.465], [1.96, 5.881, -3.465], [-1.96, 5.881, -3.465], [-9.802, 9.802, -3.465], [1.96, 1.96, -3.465], [-5.881, 7.841, -2.079], [-5.881, 11.762, -2.079], [-1.96, 3.921, -2.079], [-1.96, 7.841, -2.079], [-9.802, 11.762, -2.079], [1.96, 3.921, -2.079], [0.0, 7.841, -0.693], [-3.921, 7.841, -0.693], [0.0, 0.0, -0.693], [0.0, 3.921, -0.693], [-3.921, 11.762, -0.693], [-7.841, 11.762, -0.693], [-3.921, 5.881, 0.693], [-3.921, 9.802, 0.693], [0.0, 1.96, 0.693], [0.0, 5.881, 0.693], [-7.841, 9.802, 0.693], [-7.841, 13.722, 0.693], [1.96, 5.881, 2.079], [-1.96, 5.881, 2.079], [-9.802, 9.802, 2.079], [1.96, 1.96, 2.079], [-5.881, 5.881, 2.079], [-5.881, 9.802, 2.079], [-1.96, 3.921, 3.465], [-1.96, 7.841, 3.465], [-9.802, 11.762, 3.465], [1.96, 3.921, 3.465], [-5.881, 7.841, 3.465], [-5.881, 11.762, 3.465], [0.0, 0.0, 4.852], [0.0, 3.921, 4.852], [-3.921, 11.762, 4.852], [-7.841, 11.762, 4.852], [0.0, 7.841, 4.852], [-3.921, 7.841, 4.852], [0.026, 1.967, 6.235], [0.013, 5.888, 6.272], [-7.845, 9.801, 6.237], [-7.857, 13.72, 6.248], [-3.933, 5.88, 6.222], [-3.923, 9.781, 6.254], [-2.003, 5.918, 7.631], [-5.888, 13.695, 7.619], [-1.947, 9.742, 7.639], [-5.897, 9.765, 7.642], [-1.899, 2.003, 7.652], [1.957, 1.984, 7.674], [-9.783, 11.729, 9.008], [-1.982, 3.986, 9.022], [-5.924, 7.765, 9.01], [-5.841, 11.742, 9.021], [1.987, 3.974, 9.051], [-1.937, 7.818, 9.094], [0.047, 4.773, 10.263], [-3.975, 7.841, 10.378], [-7.816, 11.593, 10.384], [-11.695, 11.75, 10.486], [0.027, 7.284, 10.518], [-3.921, 11.575, 10.519], [-1.786, 4.05, 11.619], [-7.999, 13.584, 11.654], [-0.928, 1.813, 11.799], [-7.514, 9.683, 11.831], [-4.876, 9.754, 11.918], [-6.022, 6.09, 12.313], [0.548, 5.601, 12.397], [-3.974, 7.45, 12.622], [-0.458, 8.279, 12.721], [-1.898, 6.205, 12.75], [-10.548, 12.781, 12.846], [-10.047, 10.387, 13.008], [1.177, 3.475, 13.288], [-8.338, 14.416, 14.029], [-2.334, 3.373, 14.266], [-3.874, 9.76, 14.236], [-8.137, 9.865, 14.266], [-8.746, 12.154, 14.26], [-2.037, 8.268, 14.473], [-6.11, 7.929, 14.524], [-5.874, 11.461, 14.515], [-0.088, 1.162, 14.736], [-3.145, 6.075, 14.816], [1.616, 4.724, 15.278], [-0.776, 5.618, 15.858], [-0.47, 2.953, 16.205], [-5.825, 5.955, 16.333], [-7.787, 12.056, 16.352], [2.121, 2.209, 16.609], [-6.039, 9.539, 16.551], [-4.286, 11.721, 16.553], [-9.673, 10.145, 16.574], [-3.741, 7.994, 16.704], [0.089, 0.145, 16.766], [-3.74, 4.473, 16.898], [-1.693, 7.98, 18.74], [-7.487, 13.815, 18.637], [-6.124, 11.459, 18.602], [-0.36, 5.584, 18.863], [-4.012, 6.389, 18.774], [-9.698, 12.179, 18.652], [-6.368, 7.722, 18.623], [-0.59, 1.842, 18.671], [-8.144, 9.751, 18.689], [-2.379, 3.817, 18.954], [-4.15, 9.628, 18.722], [1.542, 3.727, 18.644], [-4.532, 11.651, 20.771], [1.483, 5.656, 20.825], [-6.212, 9.414, 20.775], [-0.28, 3.506, 20.805], [-4.058, 4.347, 20.882], [-9.762, 10.191, 20.755], [-2.021, 6.068, 20.86], [-7.702, 11.893, 20.743], [-3.801, 8.078, 20.839], [-9.547, 13.907, 20.694], [-6.032, 6.208, 20.814], [0.026, 0.237, 20.692], [-1.843, 8.06, 22.894], [-7.496, 13.929, 22.874], [-6.206, 11.471, 22.872], [-0.296, 5.519, 22.774], [-4.025, 6.332, 22.903], [-9.722, 12.258, 22.855], [-6.42, 7.767, 22.882], [-0.439, 1.758, 22.81], [-8.251, 9.766, 22.879], [-2.358, 3.81, 22.828], [-4.22, 9.633, 22.94], [1.775, 3.599, 22.864], [-4.471, 11.713, 24.918], [1.432, 5.754, 24.775], [-6.153, 9.454, 24.97], [-0.264, 3.54, 24.807], [-4.05, 4.313, 24.895], [-9.793, 10.236, 25.024], [-1.919, 5.963, 24.798], [-7.713, 11.897, 25.0], [-3.754, 7.946, 25.04], [-9.53, 13.849, 25.037], [-6.023, 6.171, 24.972], [-0.01, 0.254, 24.933]]}, "structure_relaxed_in_r2scan": {"lattice_angstrom": [[3.921, 3.921, 0.0], [-11.762, 11.762, 0.0], [-4.611, 1.932, 42.555]], "species": ["Sn", "Sn", "Sn", "Sn", "Rh", "Rh", "Rh", "Rh", "Rh", "Rh", "Rh", "Rh", "Si", "Si", "Si", "Si", "Sn", "Si", "Rh", "Sn", "Sn", "Rh", "Rh", "Rh", "Ge", "Si", "Rh", "Rh", "Rh", "Rh", "Rh", "Ge", "Ge", "Si", "Ge", "Ge", "Ge", "Si", "Si", "Si", "Si", "Si", "Si", "Ge", "Ge", "Ge", "Ge", "Ge", "Ge", "Si", "Si", "Si", "Si", "Si", "Si", "Ge", "Ge", "Ge", "Ge", "Ge", "Ge", "Si", "Si", "Si", "Si", "Si", "Si", "Ge", "Ge", "Ge", "Ge", "Ge", "Ge", "Si", "Si", "Si", "Si", "Si", "Si", "Ge", "Ge", "Ge", "Ge", "Ge", "Ge", "Si", "Si", "Si", "Si", "Si", "Si", "Ge", "Ge", "Ge", "Ge", "Ge", "Ge", "Si", "Si", "Si", "Si", "Si", "Si", "Ge", "Ge", "Ge", "Ge", "Ge", "Ge", "Si", "Si", "Si", "Si", "Si", "Si", "Ge", "Ge", "Ge", "Ge", "Ge", "Ge", "Si", "Si", "Si", "Si", "Si", "Si", "Rh", "Ge", "Ge", "Ge", "Ge", "Ge", "Rh", "Rh", "Rh", "Si", "Rh", "Si", "Ge", "Rh", "Sn", "Rh", "Rh", "Si", "Si", "Sn", "Sn", "Si", "Rh", "Rh", "Sn", "Rh", "Rh", "Rh", "Sn", "Rh", "Rh", "Sn", "Sn", "Rh", "Sn", "Rh", "Rh", "Sn", "Sn", "Rh", "Rh", "Sn", "Sn", "Rh", "Rh", "Rh", "Rh", "Rh", "Rh", "Rh", "Rh", "Sn", "Sn", "Rh", "Rh", "Sn", "Sn", "Rh", "Rh", "Rh", "Rh", "Sn", "Sn", "Rh", "Rh", "Sn", "Sn", "Rh", "Rh", "Rh", "Rh", "Rh", "Rh", "Rh", "Rh", "Sn", "Sn", "Rh", "Rh", "Sn", "Sn", "Rh", "Rh"], "cartesian_positions_angstrom": [[-7.887, 11.794, -15.703], [-11.303, 11.33, -15.744], [-5.317, 5.459, -15.536], [-1.84, 6.03, -15.472], [-9.63, 13.728, -15.578], [-3.31, 3.74, -15.433], [-9.359, 9.549, -15.403], [-3.789, 7.846, -15.328], [-6.838, 7.941, -15.209], [-1.201, 1.688, -15.442], [0.078, 4.113, -15.189], [-5.589, 10.507, -15.218], [2.12, 3.737, -14.039], [-7.475, 9.777, -13.833], [0.846, 5.88, -13.934], [-1.61, 3.908, -13.542], [-3.594, 9.85, -13.609], [-5.771, 11.978, -13.39], [-3.269, 5.678, -13.189], [-9.958, 12.875, -13.082], [-5.144, 7.672, -12.913], [-9.58, 10.226, -12.593], [-0.782, 1.468, -12.588], [0.393, 4.039, -12.329], [-1.79, 7.234, -12.133], [-7.866, 14.935, -12.11], [-7.706, 12.222, -12.006], [-7.696, 8.093, -12.066], [0.591, 6.996, -11.953], [-5.845, 10.098, -11.78], [-1.958, 9.569, -11.497], [-3.594, 5.214, -10.724], [-8.061, 10.147, -10.581], [-3.928, 10.281, -10.415], [-0.047, 2.335, -10.427], [0.1, 5.424, -10.227], [-7.838, 13.73, -10.104], [-5.913, 9.872, -9.21], [-1.963, 9.732, -9.133], [-1.952, 5.759, -9.031], [-1.896, 1.963, -8.918], [1.86, 1.983, -8.974], [-9.743, 9.852, -8.89], [-5.863, 7.847, -7.792], [-1.987, 7.802, -7.694], [-5.848, 11.734, -7.647], [2.003, 3.917, -7.561], [-2.01, 3.901, -7.538], [-9.808, 11.808, -7.553], [-7.794, 7.83, -6.282], [-7.811, 11.776, -6.235], [-0.063, 7.832, -6.224], [-3.945, 7.844, -6.287], [0.011, -0.012, -6.183], [-0.001, 3.929, -6.225], [-7.841, 9.802, -4.852], [-7.841, 13.722, -4.852], [-3.921, 5.881, -4.852], [-3.921, 9.802, -4.852], [0.0, 1.96, -4.852], [0.0, 5.881, -4.852], [-5.881, 5.881, -3.465], [-5.881, 9.802, -3.465], [1.96, 5.881, -3.465], [-1.96, 5.881, -3.465], [-9.802, 9.802, -3.465], [1.96, 1.96, -3.465], [-5.881, 7.841, -2.079], [-5.881, 11.762, -2.079], [-1.96, 3.921, -2.079], [-1.96, 7.841, -2.079], [-9.802, 11.762, -2.079], [1.96, 3.921, -2.079], [0.0, 7.841, -0.693], [-3.921, 7.841, -0.693], [0.0, 0.0, -0.693], [0.0, 3.921, -0.693], [-3.921, 11.762, -0.693], [-7.841, 11.762, -0.693], [-3.921, 5.881, 0.693], [-3.921, 9.802, 0.693], [0.0, 1.96, 0.693], [0.0, 5.881, 0.693], [-7.841, 9.802, 0.693], [-7.841, 13.722, 0.693], [1.96, 5.881, 2.079], [-1.96, 5.881, 2.079], [-9.802, 9.802, 2.079], [1.96, 1.96, 2.079], [-5.881, 5.881, 2.079], [-5.881, 9.802, 2.079], [-1.96, 3.921, 3.465], [-1.96, 7.841, 3.465], [-9.802, 11.762, 3.465], [1.96, 3.921, 3.465], [-5.881, 7.841, 3.465], [-5.881, 11.762, 3.465], [0.0, 0.0, 4.852], [0.0, 3.921, 4.852], [-3.921, 11.762, 4.852], [-7.841, 11.762, 4.852], [0.0, 7.841, 4.852], [-3.921, 7.841, 4.852], [0.032, 1.967, 6.227], [0.009, 5.893, 6.266], [-7.84, 9.797, 6.236], [-7.836, 13.721, 6.245], [-3.941, 5.886, 6.213], [-3.923, 9.78, 6.251], [-2.009, 5.931, 7.603], [-5.875, 13.693, 7.627], [-1.951, 9.751, 7.634], [-5.89, 9.768, 7.633], [-1.897, 2.001, 7.623], [1.975, 1.988, 7.65], [-9.761, 11.745, 8.994], [-2.002, 3.996, 8.973], [-5.923, 7.774, 9.009], [-5.842, 11.721, 9.029], [1.976, 3.982, 9.027], [-1.948, 7.816, 9.093], [0.01, 4.79, 10.178], [-3.982, 7.883, 10.395], [-7.816, 11.561, 10.392], [-11.685, 11.744, 10.421], [0.043, 7.298, 10.44], [-3.915, 11.533, 10.518], [-1.77, 4.071, 11.622], [-7.89, 13.597, 11.617], [-0.889, 1.849, 11.766], [-7.525, 9.634, 11.86], [-4.914, 9.75, 11.994], [-6.046, 6.155, 12.279], [0.552, 5.659, 12.307], [-3.965, 7.436, 12.632], [-0.461, 8.348, 12.652], [-1.888, 6.221, 12.723], [-10.556, 12.8, 12.777], [-9.964, 10.438, 12.956], [1.164, 3.495, 13.156], [-8.298, 14.448, 13.918], [-2.337, 3.388, 14.237], [-3.922, 9.737, 14.328], [-8.113, 9.914, 14.307], [-8.765, 12.214, 14.262], [-2.019, 8.299, 14.419], [-6.144, 7.902, 14.521], [-5.893, 11.534, 14.499], [-0.057, 1.194, 14.676], [-3.074, 6.084, 14.823], [1.641, 4.691, 15.135], [-0.705, 5.577, 15.816], [-0.44, 2.939, 16.17], [-5.822, 5.945, 16.363], [-7.88, 12.024, 16.385], [2.114, 2.24, 16.581], [-6.068, 9.566, 16.523], [-4.305, 11.733, 16.564], [-9.714, 10.11, 16.578], [-3.768, 8.017, 16.635], [0.088, 0.13, 16.705], [-3.687, 4.516, 16.892], [-1.608, 7.946, 18.717], [-7.47, 13.806, 18.642], [-6.124, 11.453, 18.608], [-0.382, 5.536, 18.835], [-4.046, 6.463, 18.715], [-9.766, 12.246, 18.672], [-6.38, 7.763, 18.616], [-0.606, 1.786, 18.64], [-8.164, 9.777, 18.684], [-2.371, 3.775, 18.959], [-4.125, 9.634, 18.661], [1.551, 3.67, 18.7], [-4.578, 11.674, 20.774], [1.405, 5.643, 20.821], [-6.188, 9.38, 20.763], [-0.282, 3.416, 20.797], [-4.05, 4.369, 20.863], [-9.778, 10.209, 20.772], [-2.019, 6.054, 20.859], [-7.705, 11.877, 20.755], [-3.758, 8.096, 20.806], [-9.549, 13.878, 20.741], [-6.012, 6.232, 20.798], [-0.017, 0.233, 20.722], [-1.796, 8.058, 22.878], [-7.497, 13.886, 22.894], [-6.204, 11.453, 22.896], [-0.321, 5.476, 22.766], [-4.045, 6.388, 22.888], [-9.761, 12.265, 22.884], [-6.44, 7.77, 22.872], [-0.493, 1.75, 22.831], [-8.266, 9.774, 22.913], [-2.387, 3.797, 22.824], [-4.202, 9.634, 22.926], [1.745, 3.594, 22.883], [-4.498, 11.718, 24.943], [1.364, 5.76, 24.786], [-6.141, 9.402, 24.954], [-0.279, 3.496, 24.829], [-4.054, 4.312, 24.903], [-9.842, 10.213, 25.061], [-1.934, 5.95, 24.766], [-7.744, 11.889, 25.023], [-3.753, 7.944, 25.037], [-9.562, 13.849, 25.049], [-6.005, 6.167, 24.964], [-0.046, 0.23, 24.932]]}}, {"contact_face": "(010)", "contact_strains_percent": [6.0, -2.6], "area_angstrom2": 92.2, "formula": "Ge54Rh60Si60Sn27", "electron_barrier_eV": 0.79, "hole_barrier_eV": 0.25, "interface_energy_J_per_m2": -0.31, "rough_electron_barriers_at_the_semiconductors_upper_and_lower_faces_from_the_field_in_its_middle_eV": [0.73, 0.84], "k_mesh": [4, 2, 1], "largest_force_eV_per_angstrom": 0.062, "relaxation_settled": true, "thickest_mixed_layer_angstrom": 5.4, "contact_atoms": 87, "contact_atoms_over_3.6_angstrom_from_the_semiconductors": 35, "structure_from_the_learned_potential": {"lattice_angstrom": [[7.841, 0.0, 0.0], [0.0, 11.762, 0.0], [2.807, -0.616, 40.835]], "species": ["Rh", "Sn", "Rh", "Rh", "Rh", "Sn", "Rh", "Sn", "Rh", "Sn", "Rh", "Rh", "Si", "Rh", "Sn", "Sn", "Si", "Sn", "Si", "Rh", "Rh", "Rh", "Rh", "Rh", "Si", "Si", "Rh", "Ge", "Rh", "Rh", "Rh", "Si", "Ge", "Ge", "Ge", "Ge", "Ge", "Si", "Si", "Si", "Si", "Si", "Si", "Ge", "Ge", "Ge", "Ge", "Ge", "Ge", "Si", "Si", "Si", "Si", "Si", "Si", "Ge", "Ge", "Ge", "Ge", "Ge", "Ge", "Si", "Si", "Si", "Si", "Si", "Si", "Ge", "Ge", "Ge", "Ge", "Ge", "Ge", "Si", "Si", "Si", "Si", "Si", "Si", "Ge", "Ge", "Ge", "Ge", "Ge", "Ge", "Si", "Si", "Si", "Si", "Si", "Si", "Ge", "Ge", "Ge", "Ge", "Ge", "Ge", "Si", "Si", "Si", "Si", "Si", "Si", "Ge", "Ge", "Ge", "Ge", "Ge", "Ge", "Si", "Si", "Si", "Si", "Si", "Si", "Ge", "Ge", "Ge", "Ge", "Ge", "Ge", "Si", "Si", "Si", "Si", "Si", "Si", "Rh", "Ge", "Ge", "Si", "Rh", "Rh", "Ge", "Ge", "Si", "Si", "Rh", "Rh", "Rh", "Ge", "Rh", "Ge", "Rh", "Sn", "Rh", "Rh", "Rh", "Si", "Sn", "Si", "Sn", "Rh", "Rh", "Sn", "Rh", "Rh", "Rh", "Rh", "Si", "Sn", "Sn", "Rh", "Sn", "Sn", "Rh", "Rh", "Rh", "Rh", "Rh", "Rh", "Rh", "Rh", "Sn", "Sn", "Sn", "Sn", "Sn", "Sn", "Rh", "Rh", "Rh", "Rh", "Sn", "Sn", "Rh", "Rh", "Rh", "Rh", "Rh", "Rh", "Rh", "Rh", "Rh", "Rh", "Rh", "Rh", "Sn", "Sn", "Sn", "Sn"], "cartesian_positions_angstrom": [[4.73, 5.908, -15.517], [4.814, 9.23, -15.586], [1.96, 5.241, -15.585], [2.447, 8.073, -15.596], [2.542, 2.312, -15.386], [7.642, 0.477, -15.327], [2.15, 10.91, -15.242], [7.37, 6.353, -15.311], [5.048, 0.111, -14.964], [5.019, 3.317, -15.104], [7.643, 3.198, -14.986], [7.504, 9.129, -15.127], [3.122, 6.604, -13.962], [5.549, 7.63, -13.548], [2.99, 0.739, -13.317], [1.787, 4.107, -13.237], [6.281, 10.371, -13.487], [1.565, 9.03, -13.259], [7.576, 2.035, -12.946], [7.166, 5.171, -12.856], [3.979, 10.12, -12.816], [0.391, 11.421, -12.637], [4.364, 4.989, -12.706], [5.636, 0.746, -12.168], [7.39, 7.335, -12.052], [4.603, 2.856, -11.906], [1.844, 6.657, -11.929], [4.038, 7.892, -11.643], [1.921, 2.178, -11.433], [6.168, 9.239, -11.373], [6.821, 3.061, -10.996], [4.016, 10.453, -10.465], [0.25, 10.234, -10.343], [7.846, 0.941, -10.388], [7.662, 5.314, -10.402], [3.961, 5.683, -10.414], [3.893, 1.11, -10.16], [1.89, 5.79, -9.2], [2.189, 9.813, -9.056], [5.816, 2.061, -9.06], [1.868, 1.879, -9.021], [5.854, 5.95, -8.968], [5.9, 9.886, -9.04], [1.961, 7.776, -7.751], [1.912, 3.893, -7.673], [5.798, 3.977, -7.58], [5.86, 7.927, -7.626], [5.985, 0.075, -7.634], [2.034, 11.712, -7.57], [4.006, 0.013, -6.237], [3.846, 3.918, -6.229], [3.884, 7.834, -6.264], [0.06, -0.003, -6.222], [-0.037, 3.917, -6.254], [0.016, 7.852, -6.281], [3.921, 1.96, -4.852], [3.921, 5.881, -4.852], [3.921, 9.802, -4.852], [0.0, 1.96, -4.852], [0.0, 5.881, -4.852], [0.0, 9.802, -4.852], [5.881, 9.802, -3.465], [5.881, 1.96, -3.465], [5.881, 5.881, -3.465], [1.96, 9.802, -3.465], [1.96, 1.96, -3.465], [1.96, 5.881, -3.465], [5.881, 0.0, -2.079], [5.881, 3.921, -2.079], [5.881, 7.841, -2.079], [1.96, 0.0, -2.079], [1.96, 3.921, -2.079], [1.96, 7.841, -2.079], [0.0, 7.841, -0.693], [0.0, 0.0, -0.693], [0.0, 3.921, -0.693], [3.921, 7.841, -0.693], [3.921, 0.0, -0.693], [3.921, 3.921, -0.693], [0.0, 9.802, 0.693], [0.0, 1.96, 0.693], [0.0, 5.881, 0.693], [3.921, 9.802, 0.693], [3.921, 1.96, 0.693], [3.921, 5.881, 0.693], [1.96, 5.881, 2.079], [1.96, 9.802, 2.079], [1.96, 1.96, 2.079], [5.881, 5.881, 2.079], [5.881, 9.802, 2.079], [5.881, 1.96, 2.079], [1.96, 7.841, 3.465], [1.96, 0.0, 3.465], [1.96, 3.921, 3.465], [5.881, 7.841, 3.465], [5.881, 0.0, 3.465], [5.881, 3.921, 3.465], [3.921, 3.921, 4.852], [3.921, 7.841, 4.852], [3.921, 0.0, 4.852], [7.841, 3.921, 4.852], [7.841, 7.841, 4.852], [7.841, 0.0, 4.852], [3.934, 5.883, 6.243], [3.919, 9.805, 6.233], [3.927, 1.947, 6.272], [7.852, 5.876, 6.164], [7.811, 9.805, 6.264], [7.837, 1.964, 6.298], [5.952, 5.875, 7.573], [1.917, 5.884, 7.567], [1.963, 9.788, 7.612], [5.838, 9.834, 7.683], [1.981, 1.948, 7.703], [5.862, 1.968, 7.732], [5.945, 7.822, 8.972], [1.919, 7.826, 8.972], [2.048, 3.983, 9.01], [1.978, 11.697, 9.057], [5.889, 3.992, 9.047], [5.867, 11.766, 9.16], [3.94, 7.184, 10.125], [0.071, 3.786, 10.375], [3.954, 4.742, 10.368], [7.84, 8.048, 10.446], [0.076, 11.354, 10.504], [3.859, 11.586, 10.58], [3.922, 9.198, 11.438], [0.291, 5.925, 11.516], [2.94, 1.908, 11.674], [0.412, 1.874, 11.838], [6.352, 0.336, 12.054], [7.749, 9.636, 12.153], [5.689, 2.558, 12.373], [5.743, 5.646, 12.534], [2.102, 9.976, 12.534], [3.445, 7.232, 12.61], [3.861, 3.998, 12.598], [7.662, 3.929, 12.91], [3.6, 11.628, 13.032], [5.495, 9.974, 13.097], [1.835, 5.805, 13.362], [0.73, 7.854, 13.706], [1.865, 2.175, 13.837], [7.783, 0.268, 14.342], [4.429, 6.253, 14.471], [1.48, 9.941, 14.857], [6.576, 8.587, 14.873], [3.074, 4.153, 14.921], [6.023, 3.272, 15.014], [3.74, 1.182, 15.061], [3.717, 8.731, 15.242], [5.256, 11.129, 15.262], [0.772, 4.271, 15.47], [6.814, 6.109, 15.706], [2.641, 2.442, 16.68], [7.533, 11.34, 16.929], [4.653, 4.604, 16.809], [5.328, 1.605, 16.905], [5.846, 9.66, 16.907], [0.616, 8.652, 17.07], [2.359, 11.485, 17.082], [4.964, 7.476, 17.126], [7.889, 2.413, 17.202], [2.205, 5.75, 17.129], [3.74, 6.055, 19.214], [3.657, 0.472, 19.169], [1.424, 10.04, 19.189], [1.329, 4.075, 19.039], [6.497, 9.115, 19.028], [6.464, 3.23, 19.251], [0.942, 7.032, 19.114], [0.963, 1.109, 19.243], [6.367, 5.926, 18.997], [6.236, 0.146, 19.147], [3.77, 8.838, 19.099], [3.874, 3.132, 18.964], [2.321, 5.384, 21.257], [2.333, 11.461, 21.311], [4.867, 4.384, 21.293], [4.848, 10.354, 21.067], [5.325, 7.439, 21.109], [5.303, 1.496, 21.328], [7.874, 8.486, 21.228], [7.843, 2.473, 21.358], [2.595, 8.134, 21.311], [2.605, 2.433, 21.165], [7.596, 5.156, 21.171], [7.552, 11.223, 21.3], [3.627, 6.338, 23.27], [3.892, 0.13, 23.302], [1.299, 10.095, 23.444], [1.427, 4.111, 23.452], [6.335, 9.299, 23.126], [6.532, 3.293, 23.416], [0.924, 7.044, 23.364], [1.122, 1.265, 23.592], [6.242, 6.009, 23.172], [6.503, 0.173, 23.588], [3.767, 9.058, 23.409], [3.842, 2.871, 23.399]]}, "structure_relaxed_in_r2scan": {"lattice_angstrom": [[7.841, 0.0, 0.0], [0.0, 11.762, 0.0], [2.823, -0.623, 40.799]], "species": ["Rh", "Sn", "Rh", "Rh", "Rh", "Sn", "Rh", "Sn", "Rh", "Sn", "Rh", "Rh", "Si", "Rh", "Sn", "Sn", "Si", "Sn", "Si", "Rh", "Rh", "Rh", "Rh", "Rh", "Si", "Si", "Rh", "Ge", "Rh", "Rh", "Rh", "Si", "Ge", "Ge", "Ge", "Ge", "Ge", "Si", "Si", "Si", "Si", "Si", "Si", "Ge", "Ge", "Ge", "Ge", "Ge", "Ge", "Si", "Si", "Si", "Si", "Si", "Si", "Ge", "Ge", "Ge", "Ge", "Ge", "Ge", "Si", "Si", "Si", "Si", "Si", "Si", "Ge", "Ge", "Ge", "Ge", "Ge", "Ge", "Si", "Si", "Si", "Si", "Si", "Si", "Ge", "Ge", "Ge", "Ge", "Ge", "Ge", "Si", "Si", "Si", "Si", "Si", "Si", "Ge", "Ge", "Ge", "Ge", "Ge", "Ge", "Si", "Si", "Si", "Si", "Si", "Si", "Ge", "Ge", "Ge", "Ge", "Ge", "Ge", "Si", "Si", "Si", "Si", "Si", "Si", "Ge", "Ge", "Ge", "Ge", "Ge", "Ge", "Si", "Si", "Si", "Si", "Si", "Si", "Rh", "Ge", "Ge", "Si", "Rh", "Rh", "Ge", "Ge", "Si", "Si", "Rh", "Rh", "Rh", "Ge", "Rh", "Ge", "Rh", "Sn", "Rh", "Rh", "Rh", "Si", "Sn", "Si", "Sn", "Rh", "Rh", "Sn", "Rh", "Rh", "Rh", "Rh", "Si", "Sn", "Sn", "Rh", "Sn", "Sn", "Rh", "Rh", "Rh", "Rh", "Rh", "Rh", "Rh", "Rh", "Sn", "Sn", "Sn", "Sn", "Sn", "Sn", "Rh", "Rh", "Rh", "Rh", "Sn", "Sn", "Rh", "Rh", "Rh", "Rh", "Rh", "Rh", "Rh", "Rh", "Rh", "Rh", "Rh", "Rh", "Sn", "Sn", "Sn", "Sn"], "cartesian_positions_angstrom": [[4.696, 5.846, -15.528], [4.864, 9.152, -15.654], [1.93, 5.165, -15.56], [2.474, 8.072, -15.643], [2.484, 2.283, -15.316], [7.683, 0.445, -15.292], [2.176, 10.892, -15.215], [7.341, 6.233, -15.25], [5.128, 0.007, -14.955], [4.969, 3.264, -15.13], [7.585, 3.175, -15.033], [7.537, 8.974, -15.234], [3.05, 6.609, -14.005], [5.569, 7.566, -13.584], [3.141, 0.704, -13.302], [1.895, 4.036, -13.167], [6.319, 10.147, -13.52], [1.548, 8.981, -13.281], [7.724, 2.069, -12.955], [7.217, 4.928, -12.72], [4.009, 10.058, -12.864], [0.356, 11.298, -12.736], [4.313, 5.088, -12.7], [5.756, 0.874, -12.209], [7.339, 7.209, -12.036], [5.462, 3.222, -12.126], [1.806, 6.619, -11.95], [4.019, 7.829, -11.654], [1.851, 1.952, -11.486], [6.155, 9.112, -11.375], [7.202, 2.892, -10.682], [4.061, 10.454, -10.486], [0.263, 9.972, -10.325], [7.811, 0.611, -10.504], [7.714, 5.278, -10.294], [3.938, 5.678, -10.377], [3.934, 1.146, -10.34], [1.916, 5.838, -9.1], [2.241, 9.823, -9.05], [5.735, 2.062, -9.026], [1.736, 2.014, -9.142], [5.854, 5.938, -8.944], [5.904, 9.85, -9.021], [1.986, 7.824, -7.7], [1.914, 3.916, -7.649], [5.78, 3.968, -7.56], [5.862, 7.906, -7.61], [5.94, 0.069, -7.641], [1.984, 11.801, -7.666], [3.95, 0.02, -6.262], [3.84, 3.921, -6.205], [3.908, 7.834, -6.238], [0.04, 0.0, -6.242], [-0.041, 3.916, -6.244], [0.017, 7.853, -6.266], [3.921, 1.96, -4.852], [3.921, 5.881, -4.852], [3.921, 9.802, -4.852], [0.0, 1.96, -4.852], [0.0, 5.881, -4.852], [0.0, 9.802, -4.852], [5.881, 9.802, -3.465], [5.881, 1.96, -3.465], [5.881, 5.881, -3.465], [1.96, 9.802, -3.465], [1.96, 1.96, -3.465], [1.96, 5.881, -3.465], [5.881, 0.0, -2.079], [5.881, 3.921, -2.079], [5.881, 7.841, -2.079], [1.96, 0.0, -2.079], [1.96, 3.921, -2.079], [1.96, 7.841, -2.079], [0.0, 7.841, -0.693], [0.0, 0.0, -0.693], [0.0, 3.921, -0.693], [3.921, 7.841, -0.693], [3.921, 0.0, -0.693], [3.921, 3.921, -0.693], [0.0, 9.802, 0.693], [0.0, 1.96, 0.693], [0.0, 5.881, 0.693], [3.921, 9.802, 0.693], [3.921, 1.96, 0.693], [3.921, 5.881, 0.693], [1.96, 5.881, 2.079], [1.96, 9.802, 2.079], [1.96, 1.96, 2.079], [5.881, 5.881, 2.079], [5.881, 9.802, 2.079], [5.881, 1.96, 2.079], [1.96, 7.841, 3.465], [1.96, 0.0, 3.465], [1.96, 3.921, 3.465], [5.881, 7.841, 3.465], [5.881, 0.0, 3.465], [5.881, 3.921, 3.465], [3.921, 3.921, 4.852], [3.921, 7.841, 4.852], [3.921, 0.0, 4.852], [7.841, 3.921, 4.852], [7.841, 7.841, 4.852], [7.841, 0.0, 4.852], [3.936, 5.882, 6.251], [3.923, 9.806, 6.233], [3.93, 1.95, 6.267], [7.855, 5.878, 6.163], [7.813, 9.807, 6.266], [7.834, 1.968, 6.294], [5.964, 5.876, 7.574], [1.914, 5.888, 7.571], [1.967, 9.801, 7.609], [5.838, 9.827, 7.681], [1.98, 1.956, 7.685], [5.86, 1.975, 7.723], [5.96, 7.823, 8.986], [1.905, 7.841, 8.975], [2.049, 3.978, 9.016], [1.973, 11.716, 9.058], [5.907, 3.995, 9.059], [5.887, 11.769, 9.16], [3.937, 7.159, 10.11], [0.089, 3.796, 10.41], [3.958, 4.723, 10.354], [7.839, 8.066, 10.463], [0.074, 11.395, 10.512], [3.844, 11.694, 10.595], [3.879, 9.164, 11.458], [0.367, 5.954, 11.536], [2.99, 1.97, 11.696], [0.381, 1.856, 11.884], [6.282, 0.364, 12.014], [7.734, 9.661, 12.145], [5.699, 2.612, 12.427], [5.78, 5.674, 12.581], [2.07, 9.992, 12.537], [3.439, 7.151, 12.581], [3.861, 4.071, 12.614], [7.695, 3.961, 12.917], [3.58, 11.624, 13.005], [5.48, 9.998, 13.073], [1.787, 5.867, 13.464], [0.691, 7.905, 13.725], [1.886, 2.222, 13.833], [7.781, 0.288, 14.324], [4.381, 6.244, 14.501], [1.492, 9.966, 14.863], [6.503, 8.572, 14.838], [3.065, 4.161, 14.968], [6.092, 3.281, 15.027], [3.712, 1.164, 15.064], [3.682, 8.718, 15.215], [5.176, 11.09, 15.258], [0.782, 4.319, 15.604], [6.808, 6.122, 15.687], [2.643, 2.422, 16.678], [7.54, 11.295, 16.908], [4.712, 4.582, 16.813], [5.326, 1.604, 16.864], [5.845, 9.635, 16.891], [0.652, 8.701, 17.079], [2.375, 11.45, 17.114], [4.942, 7.482, 17.107], [7.896, 2.334, 17.156], [2.328, 5.879, 17.084], [3.774, 6.07, 19.242], [3.647, 0.533, 19.174], [1.468, 10.03, 19.254], [1.326, 4.142, 18.888], [6.519, 9.084, 19.008], [6.473, 3.252, 19.175], [0.942, 7.041, 19.07], [0.939, 1.074, 19.212], [6.383, 5.96, 19.009], [6.208, 0.108, 19.106], [3.804, 8.814, 19.124], [3.876, 3.167, 18.939], [2.307, 5.288, 21.213], [2.358, 11.514, 21.32], [4.836, 4.308, 21.278], [4.852, 10.373, 21.022], [5.364, 7.467, 21.138], [5.284, 1.465, 21.3], [7.889, 8.538, 21.244], [7.812, 2.439, 21.284], [2.582, 7.991, 21.265], [2.571, 2.464, 21.098], [7.579, 5.097, 21.146], [7.555, 11.293, 21.303], [3.557, 6.315, 23.251], [3.966, 0.035, 23.325], [1.362, 10.084, 23.394], [1.435, 4.062, 23.421], [6.343, 9.421, 23.133], [6.549, 3.199, 23.387], [0.853, 6.936, 23.259], [1.172, 1.238, 23.551], [6.152, 5.873, 23.144], [6.559, 0.242, 23.606], [3.793, 9.015, 23.298], [3.853, 2.78, 23.354]]}}], "notes_on_the_results": {"notes": ["at hole barriers under 0.13 eV the Fermi level is inside r²SCAN's own valence band, whose holes may hold the barrier up", "in all of its cells the two crystals have mixed, so the interface isn't abrupt: the barrier there is that of the mixed layer found, and not of the contact's own crystal and face, and the interface energy includes the heat of that reaction, as far as this thin cell and short search let it go", "the search could add or remove atoms at the chemical potentials given, as if from a reservoir, and the interface energy includes what that gained; had the two crystals been their only source, with pure elements left over, the same cells would give −0.05 J/m², or less if those elements reacted in turn"]}, "run_times": ["structure search with the learned potential PET-MAD, 4 runs (201 to 219 atoms): 989 to 1,345 s each on 16 vCPUs (AMD EPYC).", "r²SCAN relaxation in our DFT code, 2 runs (210 to 219 atoms): 204 to 317 s each on 60 vCPUs (AMD EPYC).", "r²SCAN single point in our DFT code (219 atoms): 900 s on 60 vCPUs (AMD EPYC).", "r²SCAN relaxation in our DFT code, 2 runs (201 to 210 atoms): 548 to 804 s each on 16 vCPUs (AMD EPYC).", "r²SCAN single point in our DFT code, 3 runs (201 to 210 atoms): 110 to 238 s each on 60 vCPUs (AMD EPYC)."]}